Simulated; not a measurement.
{"formula": "Ag2HgGeTe2S2", "space_group": "C2", "property": "lattice thermal conductivity", "of": {"temperature_K": 300}, "method": {"name": "the phonons' Boltzmann equation with three-phonon, four-phonon and isotope scattering, and wave-like tunnelling between branches, on forces from r²SCAN+rVV10", "program": "The DFT code, phono3py 4.13 and FourPhonon 1.3, with our own scripts for the force constants", "known_error": "In our tests near 300 K, some in PBEsol, crystals that were too anharmonic for this method or had imaginary modes came out at 0.3 to 4 times the measured value."}, "notes": ["Te and S are ordered here on sites with like surroundings, over which a real sample may mix them at random. The conductivity is the ordered model's. Scattering by disorder is left out, so the disordered alloy's may be several times lower, above all where it mixes unlike masses.", "Wavevectors q are in the reciprocal axes of the conventional cell.", "The values leave out spin–orbit coupling.", "The remaining notes are on the crystal's structure and ground state.", "r²SCAN+rVV10 puts Cu's and Ag's filled d levels too high, so such a compound's gap is typically 0.6 to 1.1 eV too narrow, and can close.", "With spin–orbit coupling a gap in r²SCAN+rVV10 is usually too narrow, so it needn't be nearer the real one than the gap without."], "caution": "Some of these results are doubtful; see the notes after them.", "values": {"conductivity_W_per_m_K": null}, "structure": {"cell": {"a": 13.286, "b": 5.929, "c": 5.912, "beta": 114.69}, "sites": [["Ag", "4c", 0.245, 0, 0.3191], ["Hg", "2a", 0, 0.4226, 0], ["Ge", "2b", 0, 0.9197, 0.5], ["Te", "4c", 0.139, 0.1829, 0.8427], ["S", "4c", 0.1063, 0.7268, 0.3582]], "relaxed_in": "r²SCAN+rVV10", "starting_structure": "a calculated one from the Open Quantum Materials Database"}, "ground_state": {"method": "r²SCAN+rVV10", "program": "dft", "energy_above_hull_meV_per_atom": 47, "magnetic_order": "none"}, "notes_on_the_results": {"notes": ["The conductivity isn't settled, since at 300 K the calculated widths of its phonons are on average 13.9% of their frequencies, and we trust this perturbation theory only up to 8%. Without four-phonon scattering, whose calculated rates are unsure once they are so high, the mean width would be 8.6%. The fitted force constants give no imaginary phonon.", "The solution itself came to 0.26 W/(m K), as a mean over directions. That and the figures below may be far off, and count as no values. In our tests, crystals that were too anharmonic mostly came out at 0.4 to 0.9 times their measured conductivities, but CuI at 4 times. The force constants were fitted to the forces in 178 randomly displaced supercells, with Born charges found by perturbation theory with r²SCAN.", "By direction, the solution came to 0.29 W/(m K) along a, 0.26 along b and 0.25 along c.", "The heat capacity is 1.49 MJ/(m³ K). In displacements as large as classical thermal motion's, the cubic forces are 25% of the harmonic ones. The strongest bonds set that figure, which says little of a loosely held atom. Over all the modes, most of which carry little heat, the phonons' widths are on average 13.9% of their frequencies, and would be 8.6% without four-phonon scattering. Four-phonon collisions make 43% of the scattering of those that carry the heat.", "Half of the heat is carried by phonons below 18 cm⁻¹, and nine tenths below 98, in a spectrum that reaches 381 and whose widest gap runs from 262 to 335. Half is carried by free paths of over 2.6 nm, in modes that hold 0.71% of the heat capacity. Half is carried by phonons that are faster than 1.1 km/s, and half by those that live longer than 2.8 ps. These medians follow whichever modes still carry the heat, so more scattering can raise them.", "By frequency, in steps of 20 cm⁻¹ from zero, the shares of the heat are 52, 17, 11, 8, 1, 1, 1, 2, 0 and 1%, with 5% above 200. By branch, counted from the lowest at each wavevector, the first 6 carry 16, 33, 13, 4, 4 and 2%, and the other 18 together 28%.", "These are the 8 modes with the largest shares of the heat on this mesh of 1,430 wavevectors, each with its number of equivalent wavevectors, its frequency, speed and lifetime, and their joint share: branch 2 at q = (0, 1/11, 0), ×2, 9 cm⁻¹, 1.6 km/s, 34 ps, 4.1%; branch 2 at q = (0, 1/11, 1/13), ×4, 11 cm⁻¹, 1.9 km/s, 14 ps, 3.7%; branch 3 at q = (0, 0, 1/13), ×2, 14 cm⁻¹, 2.7 km/s, 11 ps, 3.0%; branch 2 at q = (1/5, 0, 0), ×2, 10 cm⁻¹, 1.6 km/s, 25 ps, 2.9%; branch 3 at q = (0, 1/11, 0), ×2, 14 cm⁻¹, 2.5 km/s, 7.0 ps, 2.0%; branch 3 at q = (1/5, 0, 0), ×2, 15 cm⁻¹, 2.2 km/s, 8.8 ps, 1.8%; branch 3 at q = (1/5, 0, −1/13), ×2, 16 cm⁻¹, 2.3 km/s, 7.3 ps, 1.7%; branch 2 at q = (1/5, 1/11, 0), ×4, 13 cm⁻¹, 1.5 km/s, 10 ps, 1.7%. The modes nearest Γ also stand for the longer waves that the mesh misses, so their shares, and those of the lowest frequencies, depend on the mesh. The four-phonon rates are sampled at random, so the lifetime and share of a mode that is scattered mostly that way can be far off.", "It would be 45% higher without four-phonon scattering, the same with one isotope of each element, and the same by relaxation times, which treat every collision as resisting the flow. Tunnelling between modes gives 56% of it, or 0.15 W/(m K), which is left out of the shares of the heat above. Our own correction for the longest sound waves, which phono3py's mesh samples poorly, gives 6% of the conductivity. In grains of 100 nm, whose walls scatter every phonon, it is 0.25 W/(m K), or 96% as much. That includes 0.15 W/(m K) of tunnelling, which was calculated again with the walls' scattering added to the modes' widths. Of the heat in those grains, tunnelling aside, half is carried below 21 cm⁻¹ and nine tenths below 115, and the lowest three branches carry 58%. With tunnelling, the conductivity within such a grain is 0.28 W/(m K) along a, 0.24 along b and 0.24 along c. Tunnelling isn't calculated again for the mean values without four-phonon scattering and with one isotope of each element, but is held at 0.15 W/(m K).", "By the fitted force constants, the lowest optical mode at Γ is 23 cm⁻¹, with 49% of its kinetic energy on Hg, 30% on Ag and 18% on Te; and the lowest mode of the waves that double the cell, at q = (1, 0, 1/2), is 10 cm⁻¹, with 56% of its kinetic energy on Ag, 23% on Te and 19% on Hg. Under 40 cm⁻¹ the fit can be off by tens of cm⁻¹, and can hide a weak instability. A mode can be low because its atoms are heavy, so these shares needn't show which atom is held most loosely.", "At 300 K its phonons are strongly damped. Heat then also shifts their frequencies, which is left out, and can change the value by a third or more.", "In its harmonic spectrum, by frozen waves, a mode at Γ or on the zone's boundary is too soft, beside the calculation's noise, to be sure of its frequency or that it's real."]}, "run_times": {"this_property": ["Drawing of randomly displaced supercells: 1 s on 4 vCPUs (AMD EPYC).", "r²SCAN+rVV10 single point, 182 runs: from 15 s (24 atoms, 45 k-points) to 2.0 min (40 atoms, 60 k-points) on 16 vCPUs (AMD EPYC), summing to 94 min.", "r²SCAN DFPT permittivity and Born charges with their ground state (8 atoms, 200 k-points, further k-points of its own for the field's response): 2.1 min on 16 vCPUs (Intel Xeon).", "phono3py and FourPhonon, phonon Boltzmann transport with three-phonon scattering and randomly sampled four-phonon processes, after a fit of force constants to given forces (8 atoms, 1,430 three-phonon q-points): 6.5 min on 16 vCPUs (Intel Xeon).", "Together these used 27 vCPU-hours."]}}